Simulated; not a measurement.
{"formula": "Y3Fe5O12", "space_group": "Ia-3d", "property": "a calculation that gave no result", "of": "relaxed structure and ground state", "method": {"name": "r²SCAN", "program": "ABINIT 10.8.3", "in_general": "The crystal is relaxed with density functional theory in ABINIT, a plane-wave PAW code, using r²SCAN, a meta-GGA functional, with spin. DFT starts from a learned potential's guess (PET-MAD or PET-OMat) where that lies near the starting structure, and from the starting structure too where the guess goes far. A few collinear magnetic orders are tried wherever a moment survives, and the relaxation keeps the starting symmetry unless such an order lowers it. All this is at 0 K, for perfectly ordered crystals, without zero-point energy, spin–orbit coupling, a Hubbard U or long-range dispersion forces. ABINIT's PAW files are the JTH set, which was made with PBE."}, "notes": ["Its times may leave out other runs that it had begun."], "structure": {"relaxed_in": null, "starting_structure": "a measured one from the Crystallography Open Database", "before_relaxation": {"space_group": "Ia-3d", "cell": {"a": 12.375}, "sites": [["Y", "24c", 0.125, 0, 0.25], ["Fe", "16a", 0, 0, 0], ["Fe", "24d", 0.375, 0, 0.25], ["O", "96h", 0.0269, 0.057, 0.6501]]}}, "notes_on_the_results": {"notes": ["It was stopped before it finished."]}, "run_times": {"this_calculation": ["The learned potential PET-OMat, first guess at the structure, which DFT may not use (80 atoms): 10 s on 4 vCPUs (Intel Xeon).", "ABINIT, r²SCAN single point (80 atoms, 2×2×2 k-mesh, spin-polarised, light settings): 3.2 h on 16 vCPUs (AMD EPYC).", "The learned potential PET-OMat, finite-difference Hessian to precondition DFT's relaxation (80 atoms): 11 s on 4 vCPUs (Intel Xeon).", "ABINIT, r²SCAN relaxation, unfinished (80 atoms, 3×3×3 k-mesh, spin-polarised): 8.0 h on 32 vCPUs (AMD EPYC).", "Together these used 307 vCPU-hours."]}}